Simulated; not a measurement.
{"formula": "C3H8CoN2O6", "space_group": "P2_12_12_1", "property": "magnetic ground state among collinear orders", "method": {"name": "r²SCAN+U+rVV10 (U = 2.3 eV on Co)", "program": "dft", "known_error": "On oxides and halides with a U in our tests, it told rightly whether a magnet has a net moment or is an antiferromagnet in 158 of 184, missed measured ordered moments by 0.3 μB on average, and gave an order to 10 of 11 that really have none. Its competing phases and elements may have used any of our builds. Put on one zero, their energies agreed within 0.13 meV per atom in nine of ten, but about one magnetic run in fifty ended in another state."}, "notes": ["The moments are spins alone, and a site's is that within a sphere whose radius is about 0.4 of its atom's shortest bond.", "In our tests on oxides, the gap in r²SCAN with a U missed measured ones by 0.5 eV on average, and was about as often too wide as too narrow."], "caution": "Some of these results are doubtful; see the notes after them.", "structure": {"cell": {"a": 7.223, "b": 7.933, "c": 13.816}, "sites": [["N", "4a", 0.1877, 0.2129, 0.4609], ["N", "4a", 0.2313, 0.6843, 0.0363], ["H", "4a", 0.0081, 0.9901, 0.7827], ["H", "4a", -0.0012, 0.3295, 0.0089], ["H", "4a", 0.0222, 0.9203, 0.1932], ["H", "4a", 0.087, 0.689, 0.0388], ["H", "4a", 0.2461, 0.0957, 0.4639], ["H", "4a", 0.2333, 0.2651, 0.3978], ["H", "4a", 0.2134, 0.2799, 0.6025], ["H", "4a", 0.226, 0.4379, 0.5205], ["Co", "4a", 0.2384, 0.2835, 0.836], ["C", "4a", 0.0002, 0.9791, 0.265], ["C", "4a", 0.0098, 0.0596, 0.7138], ["C", "4a", 0.0126, 0.6936, 0.5057], ["O", "4a", 0.0755, 0.4989, 0.8572], ["O", "4a", 0.0835, 0.1303, 0.9281], ["O", "4a", 0.0892, 0.9228, 0.3358], ["O", "4a", 0.0975, 0.1971, 0.7114], ["O", "4a", 0.1123, 0.5989, 0.2287], ["O", "4a", 0.123, 0.6089, 0.4542]], "relaxed_in": "r²SCAN+U+rVV10 (U = 2.3 eV on Co)", "starting_structure": "a measured one from the Crystallography Open Database"}, "values": {"magnetic_order": "antiferromagnetic", "kind_of_order_is_decided_in_this_method": true, "net_moment_μB_per_formula_unit": 0.0, "site_moments_μB": {"Co": [2.62, -2.62]}, "list_of_orders": [{"order": "the ground state's order (spins opposed in all of the Co–Co pairs at 5.77 Å, all at 5.82 Å and none at 7.22 Å)", "energy_meV_per_magnetic_atom": -6.5}, {"order": "spins opposed in all of the Co–Co pairs at 5.77 Å, none at 5.82 Å and none at 7.22 Å", "energy_meV_per_magnetic_atom": -4.4}, {"order": "spins opposed in half of the Co–Co pairs at 5.77 Å, all at 5.82 Å and none at 7.22 Å", "energy_meV_per_magnetic_atom": -4.3}, {"order": "spins opposed in none of the Co–Co pairs at 5.77 Å, half at 5.82 Å and all at 7.22 Å", "energy_meV_per_magnetic_atom": -3.7}, {"order": "parallel spins", "energy_meV_per_magnetic_atom": 0}]}, "ground_state": {"method": "r²SCAN+U+rVV10", "program": "dft", "energy_above_hull_meV_per_atom": 172}, "notes_on_the_results": {"notes": ["By their coarse meshes of k-points, the list's energies can be several meV off.", "Spins are opposed in all of the Co–Co pairs at 5.77 Å and in all at 5.82 Å. The spins form alternating (100) layers, 3.6 Å apart.", "This is the lowest state found from 11 collinear starts. The list's distances and energies, per Co, are from rougher runs with fewer k-points, on the structure relaxed from parallel spins. With the full k-points, and relaxed only where that promised a gain, this state lies 6.5 meV per Co below parallel spins. Relaxing this order promised next to no gain, so its structure is the one to which the parallel start relaxed. The list leaves out further states, from −3.3 up.", "The electrons with a U may settle in several states, and this is the lowest that a search found in this cell."]}}